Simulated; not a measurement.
{"formula": "RbLiNp2Te4", "space_group": "Cmcm", "property": "electric field gradients and quadrupole couplings", "method": {"name": "r²SCAN+rVV10", "program": "dft", "known_error": "In our tests on 74 crystals, none a known magnet or with a U, 83 quadrupole couplings lay typically 10% from the measured ones, but small ones can be far off, and in four salts with nearly degenerate d orbitals Fe's Mössbauer splittings were mostly 1.6 to 3 times too large."}, "notes": ["The gradients are for atoms at rest. Vzz is the tensor's principal value of largest size. A coupling is the size of eQVzz/h, for the isotope's tabulated quadrupole moment Q (Stone, IAEA, INDC(NDS)-0833, 2021). A site's number counts its element's sites in the structure's order.", "Spin–orbit coupling is left out, which can move the gradients at and beside Np and Te. In our tests it moved some heavy elements' by next to nothing, and Bi's in Bi₂Se₃ by over half.", "The gradients are those of the magnetic state, whose order, uneven filling of the orbitals or slight distortion can give a site a gradient or an asymmetry that the structure's symmetry forbids. Where it makes a site's atoms differ, the largest is given. An NQR line leaves out the hyperfine field of that order, which would split it.", "The remaining notes are on the crystal's structure and ground state.", "A partly filled 5f shell has several states in r²SCAN, and a calculation can end in one that is up to 0.1 eV per atom above the lowest, with another gap and another ranking of the magnetic orders.", "The ground state's moments on neptunium are the spins alone, without the orbital moments that spin–orbit coupling brings. The real moments on neptunium, and their order, may be quite different, or they may vanish.", "The ground state's band edges weren't searched for again with spin–orbit coupling, so its gap with that may be too wide. The ground state's two gaps alone don't show whether spin–orbit coupling has inverted the bands.", "With moments on an open 5f shell, the gap in r²SCAN+rVV10 was typically one to two thirds of HSE06's in our tests, both without spin–orbit coupling, which may narrow them.", "With spin–orbit coupling a gap in r²SCAN+rVV10 is usually too narrow, unless the bands are inverted, so it needn't be nearer the real one than the gap without.", "r²SCAN+rVV10 can choose the wrong magnetic order, or give one to a crystal that really has none."], "values": {"sites": {"Rb": {"Vzz_1e21_V_per_m2": 1.55, "asymmetry": 0.03, "isotope": "87Rb", "quadrupole_coupling_size_MHz": 4.99, "highest_NQR_line_MHz": 2.49}, "Li": {"Vzz_1e21_V_per_m2": -0.05, "asymmetry": 0.42, "Vzz_axis": "along a", "isotope": "7Li", "quadrupole_coupling_size_MHz": 0.048, "highest_NQR_line_MHz": 0.025}, "Np": {"Vzz_1e21_V_per_m2": null}, "Te1": {"Vzz_1e21_V_per_m2": -6.33, "asymmetry": 0.65}, "Te2": {"Vzz_1e21_V_per_m2": -2.35, "asymmetry": 0.01}, "Te3": {"Vzz_1e21_V_per_m2": 2.34, "asymmetry": 0.66}}}, "structure": {"cell": {"a": 4.581, "b": 15.226, "c": 15.872}, "sites": [["Rb", "4c", 0, 0.1116, 0.25], ["Li", "4c", 0, 0.8371, 0.25], ["Np", "8f", 0, 0.3666, 0.062], ["Te", "4a", 0, 0, 0], ["Te", "4c", 0, 0.432, 0.25], ["Te", "8f", 0, 0.2659, 0.6108]], "relaxed_in": "r²SCAN+rVV10", "starting_structure": "a calculated one from the Alexandria database"}, "ground_state": {"method": "r²SCAN+rVV10", "program": "dft", "energy_above_hull_meV_per_atom": 1, "magnetic_order": "antiferromagnetic", "kind_of_order_is_decided_in_this_method": false}, "notes_on_the_results": {"notes": ["In 10²¹ V/m², Vzz comes out as +5.5 (asymmetry 0.51) at Np. That isn't given as a value, since the f shell may be partly filled, and this calculation can't be relied on for which of its orbitals are filled."]}, "run_times": {"this_property": ["r²SCAN+rVV10 single point with electric field gradients, with its SCF unconverged, 2 runs (32 atoms, 40 k-points, spin-polarised): 5.9 to 28 min each on 16 vCPUs.", "r²SCAN+rVV10 single point with electric field gradients (32 atoms, 40 k-points, spin-polarised): 25 min on 32 vCPUs (Intel Xeon).", "Together these used 23 vCPU-hours."]}}